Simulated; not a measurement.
{"film": "densified amorphous SiO₂", "guest": "Y", "charge": "+1", "method": "Plane-wave PAW DFT in our DFT code, at Γ, in fixed periodic cells with one added atom of the guest. Many starts were proposed by a learned potential, and r²SCAN found every structure here, with a cutoff of 330 eV, coarse grids and a held total spin. Energies are single points at those structures, with a free spin and the program's search for lower electronic states, in r²SCAN, r²SCAN+rVV10 and PBEsol at 570 eV, and in HSE06 and DD-PBE0 at 510 eV. (The cutoffs are smooth, and the program's warnings quote their upper ends, 10% higher.) Another method may prefer another site, spin or path than r²SCAN's. DD-PBE0 is PBE0 with 1/ε∞ of exact exchange, here 0.43. A full shell with a wide gap was tested for a magnetic state only in r²SCAN. There is no spin–orbit coupling, and no thermal or zero-point term. A cell's highest filled and lowest empty Kohn–Sham levels are given where they lie at the guest, shifted for its images, which can put them outside the gap.", "cells": "The film is modelled by 5 periodic cells, with no surface, which were chosen from 12 for a low energy and a wide gap. Each was built from chosen groups, with no dangling bond, by Wooten, Winer and Weaire's bond switching on our own rough springs, at a chosen 2.7 g/cm³, so its chemistry is assumed, and a deposited film has more defects. The learned potential PET-MAD-S 1.6 then relaxed each, with or without a brief anneal, and kept whichever of 40 or more local disturbances lowered it, and r²SCAN+rVV10 relaxed it to zero stress. This record uses 2 of them.", "check_against_measurements": "This film and charge haven't been checked. In the method's main check, which it missed, singly charged ions' barriers in SiO₂ and As₂Se₃ were about a quarter too low. Six looser comparisons were from 56% too low to 31% too high, and four disputed or doubtful measurements were missed by factors of 2 to 9.", "known_errors": "Cells' barriers scatter by a median 21% of their mean. A missed chain leaves a barrier too high, and a missed site too low. Searched twice as hard from another seed, 11 barriers under 2.8 eV moved by a mean of 7% (37% at worst). Higher ones are usually too high: 11 moved by a mean of 12% (39% at worst), mostly downwards. The RPA, at r²SCAN's structures, differed from 113 full shells' barriers by a mean of 4%, and VASP's r²SCAN from 14 barriers by 1%. In cells four times as large, 9 barriers at charge +1 moved by a mean of 1.4%, and 3 other saddles weren't found again. Real films have rarer and deeper traps, and other defects, than a few small cells do.", "film_alone": {"atoms_in_a_cell": {"Si": 40, "O": 80}, "density_g_per_cm3": 2.57, "r²SCAN_permittivity_at_Γ_as_a_median_of_three_cells": {"static": 4.32, "optical": 2.33}, "gap_at_Γ_eV": {"r²SCAN": 6.37, "r²SCAN+rVV10": 6.26, "PBEsol": 5.62, "HSE06": 7.54, "DD-PBE0": 10.23}}, "definitions": "A cell's barrier is the highest top on the lowest chain of hops found that takes the guest from its lowest site to a site at least 10 Å away, and counts from the lowest site. The search, in r²SCAN, pulled the guest from the low sites in many directions, ran elastic bands between some of them, converged the saddles that mattered, and relaxed to both sides of each. The other methods were run only at the first site and r²SCAN's one or two highest tops, so they can miss their own highest. It's that atom's own barrier, with no field and no other defect. The charge is the whole cell's, and the barrier has no correction for its images. The film's strain energy is that of its atoms as they stand, with the guest taken away, over the untouched film. Its lasting change compares the last site with the first, each emptied and relaxed. Two of the film's atoms count as bonded up to 0.33 Å over their covalent radii's sum, unless both are Si, Ge, B or P and they share two or more N, O or C neighbours. A bond is listed as broken or made only if their distance also changes by over 0.5 Å, and a metal's contacts with metals, Si or Ge aren't listed.", "this_charge's_mean_energy_over_the_stablest_at_mid-gap_eV": {"r²SCAN": 0.0, "HSE06": 0.0}, "mean_barrier_eV": {"r²SCAN": 3.93, "r²SCAN+rVV10": 3.87, "PBEsol": 3.62, "HSE06": 4.08, "DD-PBE0": 4.2}, "methods_spread_percent_of_r²SCAN's": 15, "methods_agree_on_the_cells'_order": true, "rates": {"about": "log₁₀ of the rate a second of such a move, from each method's mean barrier, with an assumed prefactor of 10¹³ a second, no field, and the film and the charge unchanged. An error of 0.2 eV is 1.5 powers of ten at 400 °C.", "100 °C": {"r²SCAN": -40.1, "r²SCAN+rVV10": -39.3, "PBEsol": -35.9, "HSE06": -42.1, "DD-PBE0": -43.7, "r²SCAN's_slowest_and_fastest_cells": [-40.9, -39.3]}, "400 °C": {"r²SCAN": -16.4, "r²SCAN+rVV10": -16.0, "PBEsol": -14.1, "HSE06": -17.5, "DD-PBE0": -18.4, "r²SCAN's_slowest_and_fastest_cells": [-16.9, -16.0]}}, "by_cell": {"cell 1": {"search": "17 paths that a learned potential proposed, 1437 pulls (349 of them drawing together atoms of the film that had lost a bond) and 30 bands met 399 sites and 99 converged saddles, in 43,149 force calls, of which the last 7,309 gained little or nothing. It had gone on from a lower site that was found after it first ended.", "barrier_eV": {"r²SCAN": 3.99, "r²SCAN+rVV10": 3.91, "PBEsol": 3.79, "HSE06": 4.16, "DD-PBE0": 4.27}, "r²SCAN": {"lowest_site": {"film's_bonds_changed": {"broken": {"Si–O": 2}, "made": {"Si–Si": 1}}, "neighbours_Å": "O 2.05, O 2.07, O 2.42, O 2.45, O 2.62, O 2.66, O 2.78, O 2.84", "cell's_moment_μB": 0, "film's_strain_energy_eV": 9.34, "atoms_within_3.6_Å_of_the_guest_xyz": "O 1.71 0.24 1.11; O 0.44 1.69 -1.10; O -1.13 1.43 1.60; O 0.66 -2.25 -0.71; O 2.06 -0.31 -1.59; O -2.15 -1.52 0.32; O -0.15 -2.22 1.66; O -0.58 -0.46 -2.74; Si 1.66 1.28 -2.06; Si 1.83 -1.88 -1.83; Si -1.77 -2.01 1.84; Si 0.66 -3.23 0.65; Si -1.50 0.73 3.07; Si -1.32 3.06 1.21; O -2.10 -0.74 2.77; Si 3.20 -0.01 1.58"}, "highest_top": {"distance_from_the_lowest_site_Å": 5.1, "film's_bonds_changed_since_then": {"broken": {"Si–Si": 1}, "made": {"Si–O": 2}}, "neighbours_Å": "O 2.32, O 2.35, O 2.36, O 2.50, O 2.90, O 3.05", "guest's_Bader_charge_e": 1.44, "cell's_moment_μB": 0.0, "guest's_Hirshfeld_moment_μB": 0.12, "highest_filled_level": {"over_the_film's_valence_edge_eV": 4.57, "share_on_the_guest": 0.49}, "lowest_empty_level": {"over_the_film's_valence_edge_eV": 5.52, "share_on_the_guest": 0.42}, "film's_strain_energy_eV": 1.92, "atoms_within_3.6_Å_of_the_guest_xyz": "O -1.59 -0.20 -1.69; O -2.06 0.99 0.53; O 1.15 -0.06 2.06; O 2.50 0.16 -0.02; Si 2.40 -0.85 1.27; O 1.82 -2.18 0.57; Si -2.81 0.55 -0.90; O 1.78 -0.11 -2.48; O -0.26 -3.14 -0.52; O -1.27 -0.53 2.88; Si 0.21 -0.18 3.42; Si 3.12 -0.01 -1.55; Si 0.71 -3.39 0.80; Si -1.65 -1.41 -2.85"}, "hops": [{"top_eV": 2.8, "neighbours_at_the_top_Å": "O 2.01, O 2.05, O 2.25, O 2.36, O 2.76", "next_site_eV": 1.35, "neighbours_there_Å": "O 2.06, O 2.19, O 2.28, O 2.42, O 2.52, O 2.67, O 2.77, O 3.10", "guest_moves_Å": 4.6, "film's_largest_move_Å": 1.6, "lesser_sites_passed": 3}, {"top_eV": 2.63, "neighbours_at_the_top_Å": "O 1.98, O 2.08, O 2.44, O 2.45, O 2.64, O 2.83, O 2.88", "next_site_eV": 1.69, "neighbours_there_Å": "O 2.07, O 2.33, O 2.50, O 2.53, O 2.53, O 2.65, Si 2.66", "guest_moves_Å": 3.5, "film's_largest_move_Å": 1.0, "lesser_sites_passed": 3}, {"top_eV": 3.99, "neighbours_at_the_top_Å": "O 2.32, O 2.35, O 2.36, O 2.50, O 2.90, O 3.05", "next_site_eV": 2.56, "neighbours_there_Å": "O 2.12, O 2.42, O 2.52, O 2.79, Si 2.79, O 2.83, O 3.01, O 3.15", "guest_moves_Å": 3.3, "film's_largest_move_Å": 1.1, "lesser_sites_passed": 1}, {"top_eV": 3.33, "neighbours_at_the_top_Å": "O 2.08, O 2.24, O 2.41, O 2.57, Si 2.63, O 2.95, O 3.10", "next_site_eV": 0.49, "neighbours_there_Å": "O 1.99, O 2.08, O 2.40, O 2.59, O 2.71, O 3.01", "guest_moves_Å": 1.5, "film's_largest_move_Å": 2.6, "lesser_sites_passed": 3}, {"top_eV": 2.92, "neighbours_at_the_top_Å": "O 2.08, O 2.11, O 2.17, O 2.30, O 2.37", "next_site_eV": 2.26, "neighbours_there_Å": "O 2.11, O 2.11, O 2.12, O 2.36, O 2.38, O 2.75", "guest_moves_Å": 2.1, "film's_largest_move_Å": 1.5}, {"top_eV": 3.48, "neighbours_at_the_top_Å": "O 2.09, O 2.11, O 2.22, O 2.29, O 2.41, O 2.63", "next_site_eV": 1.57, "neighbours_there_Å": "O 2.05, O 2.27, O 2.30, O 2.30, O 2.31, O 2.58, O 2.69, O 2.80", "guest_moves_Å": 1.3, "film's_largest_move_Å": 3.0, "lesser_sites_passed": 2}], "film's_bonds_changed_at_the_end": {"broken": {"Si–O": 2, "Si–Si": 1}, "made": {"Si–O": 3}}, "lasting_change_in_the_film_eV": 0.0}}, "cell 2": {"search": "6 paths that a learned potential proposed, 620 pulls (154 of them drawing together atoms of the film that had lost a bond) and 13 bands met 205 sites and 41 converged saddles, in 20,412 force calls, of which the last 7,386 gained little or nothing.", "barrier_eV": {"r²SCAN": 3.88, "r²SCAN+rVV10": 3.83, "PBEsol": 3.45, "HSE06": 4.01, "DD-PBE0": 4.14}, "r²SCAN": {"lowest_site": {"film's_bonds_changed": {"broken": {"Si–O": 3}, "made": {"Si–Si": 1, "Si–O": 1}}, "neighbours_Å": "O 2.04, O 2.06, O 2.40, O 2.48, O 2.55, O 2.91, O 3.11", "cell's_moment_μB": 0, "film's_strain_energy_eV": 9.49, "atoms_within_3.6_Å_of_the_guest_xyz": "O 1.51 -0.75 1.15; O 1.08 1.74 -0.12; O 1.54 -0.71 -1.69; O -1.16 0.73 2.06; O -0.73 -1.49 -1.93; O -2.79 0.15 -0.82; O -2.53 -1.28 1.29; Si 0.57 -1.23 -2.91; Si 2.65 1.99 0.12; O -1.14 3.05 0.77; Si -1.95 -0.61 2.66; Si -0.81 2.40 2.24; O 3.47 0.70 -0.51; Si 3.18 -0.43 -1.60; Si 2.65 -1.69 1.74"}, "highest_top": {"distance_from_the_lowest_site_Å": 4.3, "film's_bonds_changed_since_then": {"broken": {"Si–Si": 1, "Si–O": 1}, "made": {"Si–O": 3}}, "neighbours_Å": "O 2.21, O 2.23, O 2.43, O 2.56, O 2.57, O 2.89, O 3.06", "guest's_Bader_charge_e": 2.04, "cell's_moment_μB": 0.0, "guest's_Hirshfeld_moment_μB": 0.27, "film's_strain_energy_eV": 5.4, "atoms_within_3.6_Å_of_the_guest_xyz": "O -1.06 0.62 -1.84; O -2.11 -0.72 0.11; O 0.56 -2.35 -0.24; O 1.22 1.88 1.23; O 0.71 2.24 -1.04; O 2.30 -0.95 -1.47; Si -2.82 0.41 -0.98; O -2.48 1.78 -0.08; Si -0.36 2.03 -2.28; Si 2.21 -2.29 -0.55; Si -2.52 -0.83 1.90; Si 0.99 3.19 0.21; O 0.74 -2.61 2.31; Si 0.19 -3.42 1.02; O 2.83 -1.98 0.93"}, "hops": [{"top_eV": 3.67, "neighbours_at_the_top_Å": "O 2.01, O 2.25, O 2.27, O 2.47, O 2.76, O 2.94", "next_site_eV": 1.78, "neighbours_there_Å": "O 1.97, O 2.37, O 2.38, O 2.39, O 2.49, Si 2.77", "guest_moves_Å": 2.6, "film's_largest_move_Å": 2.4, "lesser_sites_passed": 1}, {"top_eV": 2.78, "neighbours_at_the_top_Å": "O 1.94, O 2.31, O 2.43, Si 2.72, O 2.96", "next_site_eV": 1.4, "neighbours_there_Å": "O 2.03, O 2.54, O 2.60, O 2.81, O 2.84, Si 2.89, O 2.90, O 3.09", "guest_moves_Å": 2.7, "film's_largest_move_Å": 0.6}, {"top_eV": 3.88, "neighbours_at_the_top_Å": "O 2.21, O 2.23, O 2.43, O 2.56, O 2.57, O 2.89, O 3.06", "next_site_eV": 1.1, "neighbours_there_Å": "O 2.03, O 2.19, O 2.48, O 2.49, O 2.60, O 2.63", "guest_moves_Å": 1.0, "film's_largest_move_Å": 2.1}, {"top_eV": 3.74, "neighbours_at_the_top_Å": "O 1.99, O 2.33, O 2.42, O 2.53, O 2.66, O 2.85, O 3.05", "next_site_eV": 0.03, "neighbours_there_Å": "O 2.07, O 2.11, O 2.38, O 2.47, O 2.48, O 2.75, O 2.76", "guest_moves_Å": 4.4, "film's_largest_move_Å": 2.9, "lesser_sites_passed": 4}, {"top_eV": 3.39, "top_is": "the highest point of a pull or a band, as no saddle converged", "neighbours_at_the_top_Å": "O 2.21, O 2.27, O 2.38, O 2.43, O 2.43, O 2.45, O 2.62", "next_site_eV": 1.15, "neighbours_there_Å": "O 2.06, O 2.10, O 2.36, O 2.41, O 2.53, O 2.55", "guest_moves_Å": 1.1, "film's_largest_move_Å": 4.1, "lesser_sites_passed": 5}, {"top_eV": 3.1, "neighbours_at_the_top_Å": "O 1.97, O 2.22, O 2.27, O 2.50, O 2.52, O 2.79, O 3.08", "next_site_eV": 1.64, "neighbours_there_Å": "O 2.08, O 2.10, O 2.32, O 2.44, O 2.48, O 2.63, O 3.15", "guest_moves_Å": 2.6, "film's_largest_move_Å": 1.4, "lesser_sites_passed": 1}], "film's_bonds_changed_at_the_end": {"broken": {"Si–O": 6, "Si–Si": 1}, "made": {"Si–Si": 1, "Si–O": 6}}, "lasting_change_in_the_film_eV": 6.2}}}, "doubts": ["Some of these results are doubtful; see the notes after them."], "notes_on_the_results": {"doubts": ["At the highest top in cell 2, in r²SCAN, r²SCAN+rVV10, HSE06 and DD-PBE0, an electron lies in the film, away from the guest.", "At the highest top in cell 2, the state in r²SCAN, r²SCAN+rVV10, HSE06 and DD-PBE0 has opposite spins on different atoms, but the structure was found without spin.", "In cell 2 the guest leaves the film damaged, so a lower way probably exists, which may be a collective one."]}, "run_times": ["further relaxations at one charge, in r²SCAN at the searches' cutoff, in our DFT code, 2 runs (121 atoms): 79 to 82 s each on one H100.", "a stretch of the search for hops, in r²SCAN at the searches' cutoff, in our DFT code, 7 runs (121 atoms): 299 to 2,594 s each on one H100.", "searches for saddles and their ends with a learned potential, and not DFT, 6 runs (121 atoms): 559 to 718 s each on one shared H100.", "saddles from proposed paths, in r²SCAN at the searches' cutoff, in our DFT code, 3 runs (121 atoms): 114 to 162 s each on one H100.", "bands that could complete a lower chain, in r²SCAN at the searches' cutoff, in our DFT code, 4 runs (121 atoms): 38 to 57 s each on one H100.", "relaxations of the film with the guest taken out, in r²SCAN at the searches' cutoff, in our DFT code, 3 runs (120 atoms): 294 to 499 s each on 4 vCPUs (AMD EPYC 9755).", "single points in r²SCAN, with the search for lower states, in our DFT code, 7 runs (120 to 121 atoms): 84 to 952 s each on 8 vCPUs (AMD EPYC 9755).", "single points in r²SCAN, then r²SCAN+rVV10, then PBEsol, with the search for lower states, in our DFT code, 5 runs (121 atoms): 208 to 641 s each on 8 vCPUs (AMD EPYC 9755).", "single points in HSE06, then DD-PBE0, with the search for lower states, in our DFT code, 5 runs (121 atoms): 27 to 39 s each on one H100."]}